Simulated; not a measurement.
{"series": "Ions by the loss of CO from MCl3(CO), in the gas", "what_changes": "the central atom, M", "about": "These values are gathered from the members' own records, and the series may have further members that aren't given here. A pair of members is compared in the methods that have both. The methods disagree on it if two put it in opposite orders, each by more than any stated margin, and it's otherwise too close to tell if one is within that margin. Signs are counted likewise. A percentage is null where the mean size is within the margin. Agreement between methods doesn't show that they're right.", "quantities": [{"quantity": "the threshold at 0 K of dissociative ionisation, in eV", "methods_and_checks": ["A threshold is the least energy that an electron has to bring for the parts at rest, with no barrier or resonance calculated, and a negative one means that the step gives out energy. Single points in PySCF, in a triple-zeta basis with diffuse functions (quadruple zeta for CCSD(T)), on ωB97X-D3(BJ) structures, with a shared spin–orbit shift and, unless the value is vertical, zero-point energy. A member may never have been made. Each ion has the lowest form that any start reached. Other isomers weren't searched for, and may lie lower. The check that follows covers only the members that are marked as within it. On 16 measured thresholds of dissociative ionisation (of halomethanes, three hydrides and three carbonyls), ωB97M-V is off by a mean of 0.25 eV (2.1%), which passes the limit of 3% that was set beforehand, as do its trends."], "members": [{"member": "e⁻ + ScCl3(CO) → ScCl3⁺ + CO + 2 e⁻", "ωB97M-V": 11.57, "PBE0-D3(BJ)": 11.42, "r²SCAN-D4": 11.36, "B2GP-PLYP-D3(BJ)": 11.68, "CCSD(T)": 11.79}, {"member": "e⁻ + YCl3(CO) → YCl3⁺ + CO + 2 e⁻", "ωB97M-V": 11.19, "PBE0-D3(BJ)": 11.02, "r²SCAN-D4": 10.96, "B2GP-PLYP-D3(BJ)": 11.27, "CCSD(T)": 11.33}, {"member": "e⁻ + LaCl3(CO) → LaCl3⁺ + CO + 2 e⁻", "ωB97M-V": 10.58, "PBE0-D3(BJ)": 10.43, "r²SCAN-D4": 10.35, "B2GP-PLYP-D3(BJ)": 10.65, "CCSD(T)": 10.67}, {"member": "e⁻ + AlCl3(CO) → AlCl3⁺ + CO + 2 e⁻", "ωB97M-V": 11.85, "PBE0-D3(BJ)": 11.76, "r²SCAN-D4": 11.7, "B2GP-PLYP-D3(BJ)": 11.89, "CCSD(T)": 12.01}, {"member": "e⁻ + InCl3(CO) → InCl3⁺ + CO + 2 e⁻", "ωB97M-V": 11.35, "PBE0-D3(BJ)": 11.18, "r²SCAN-D4": 11.15, "B2GP-PLYP-D3(BJ)": 11.37, "CCSD(T)": 11.45}], "agreement": {"margin": 0.05, "all methods": {"on_each_member's_sign": {"agree": 5, "disagree": 0}, "on_each_pair's_order": {"agree": 10, "disagree": 0}}, "PBE0-D3(BJ) against ωB97M-V": {"on_each_member's_sign": {"agree": 5, "disagree": 0}, "on_each_pair's_order": {"agree": 10, "disagree": 0}, "mean_difference": -0.146, "mean_absolute_difference_as_percent_of_the_mean_size": 1.3, "mean_absolute_difference_in_changes_between_members_as_percent_of_their_mean_size": 6.2}, "r²SCAN-D4 against ωB97M-V": {"on_each_member's_sign": {"agree": 5, "disagree": 0}, "on_each_pair's_order": {"agree": 10, "disagree": 0}, "mean_difference": -0.204, "mean_absolute_difference_as_percent_of_the_mean_size": 1.8, "mean_absolute_difference_in_changes_between_members_as_percent_of_their_mean_size": 6.5}, "B2GP-PLYP-D3(BJ) against ωB97M-V": {"on_each_member's_sign": {"agree": 5, "disagree": 0}, "on_each_pair's_order": {"agree": 10, "disagree": 0}, "mean_difference": 0.064, "mean_absolute_difference_as_percent_of_the_mean_size": 0.6, "mean_absolute_difference_in_changes_between_members_as_percent_of_their_mean_size": 7.5}, "CCSD(T) against ωB97M-V": {"on_each_member's_sign": {"agree": 5, "disagree": 0}, "on_each_pair's_order": {"agree": 10, "disagree": 0}, "mean_difference": 0.142, "mean_absolute_difference_as_percent_of_the_mean_size": 1.3, "mean_absolute_difference_in_changes_between_members_as_percent_of_their_mean_size": 11.0}}}, {"quantity": "the threshold at 0 K of dissociative attachment, with the electron on what remains, in eV", "methods_and_checks": ["A threshold is the least energy that an electron has to bring for the parts at rest, with no barrier or resonance calculated, and a negative one means that the step gives out energy. Single points in PySCF, in a triple-zeta basis with diffuse functions (quadruple zeta for CCSD(T)), on ωB97X-D3(BJ) structures, with a shared spin–orbit shift and, unless the value is vertical, zero-point energy. A member may never have been made. Each ion has the lowest form that any start reached. Other isomers weren't searched for, and may lie lower. Thresholds of attachment aren't checked against measurements."], "members": [{"member": "e⁻ + ScCl3(CO) → ScCl3⁻ + CO", "ωB97M-V": -1.29, "PBE0-D3(BJ)": -1.17, "r²SCAN-D4": -1.13, "B2GP-PLYP-D3(BJ)": -1.05, "CCSD(T)": -1.02}, {"member": "e⁻ + YCl3(CO) → YCl3⁻ + CO", "ωB97M-V": -0.87, "PBE0-D3(BJ)": -0.92, "r²SCAN-D4": -0.95, "B2GP-PLYP-D3(BJ)": -0.86, "CCSD(T)": -0.94}, {"member": "e⁻ + LaCl3(CO) → LaCl3⁻ + CO", "ωB97M-V": -0.89, "PBE0-D3(BJ)": -0.97, "r²SCAN-D4": -1.01, "B2GP-PLYP-D3(BJ)": -0.93, "CCSD(T)": -1.02}, {"member": "e⁻ + AlCl3(CO) → AlCl3⁻ + CO", "ωB97M-V": -0.78, "PBE0-D3(BJ)": -0.89, "r²SCAN-D4": -0.9, "B2GP-PLYP-D3(BJ)": -0.81, "CCSD(T)": -0.86}, {"member": "e⁻ + InCl3(CO) → InCl3⁻ + CO", "ωB97M-V": -2.09, "PBE0-D3(BJ)": -2.09, "r²SCAN-D4": -2.16, "B2GP-PLYP-D3(BJ)": -2.05, "CCSD(T)": -2.06}], "agreement": {"margin": 0.05, "all methods": {"on_each_member's_sign": {"agree": 5, "disagree": 0}, "on_each_pair's_order": {"agree": 7, "disagree": 0, "too_close_to_tell": 3}}, "PBE0-D3(BJ) against ωB97M-V": {"on_each_member's_sign": {"agree": 5, "disagree": 0}, "on_each_pair's_order": {"agree": 8, "disagree": 0, "too_close_to_tell": 2}, "mean_difference": -0.024, "mean_absolute_difference_as_percent_of_the_mean_size": 6.1, "mean_absolute_difference_in_changes_between_members_as_percent_of_their_mean_size": 17.8}, "r²SCAN-D4 against ωB97M-V": {"on_each_member's_sign": {"agree": 5, "disagree": 0}, "on_each_pair's_order": {"agree": 8, "disagree": 0, "too_close_to_tell": 2}, "mean_difference": -0.046, "mean_absolute_difference_as_percent_of_the_mean_size": 9.3, "mean_absolute_difference_in_changes_between_members_as_percent_of_their_mean_size": 20.1}, "B2GP-PLYP-D3(BJ) against ωB97M-V": {"on_each_member's_sign": {"agree": 5, "disagree": 0}, "on_each_pair's_order": {"agree": 8, "disagree": 0, "too_close_to_tell": 2}, "mean_difference": 0.044, "mean_absolute_difference_as_percent_of_the_mean_size": 6.1, "mean_absolute_difference_in_changes_between_members_as_percent_of_their_mean_size": 20.7}, "CCSD(T) against ωB97M-V": {"on_each_member's_sign": {"agree": 5, "disagree": 0}, "on_each_pair's_order": {"agree": 8, "disagree": 0, "too_close_to_tell": 2}, "mean_difference": 0.004, "mean_absolute_difference_as_percent_of_the_mean_size": 9.8, "mean_absolute_difference_in_changes_between_members_as_percent_of_their_mean_size": 29.9}}}]}